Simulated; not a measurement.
{"formula": "NH4FePO4·H2O", "space_group": "Pc", "property": "magnetic ground state among collinear orders", "method": {"name": "r²SCAN+U+rVV10 (U = 2.5 eV on Fe)", "program": "dft", "known_error": "On oxides and halides with a U in our tests, it told rightly whether a magnet has a net moment or is an antiferromagnet in 158 of 184, missed measured ordered moments by 0.3 μB on average, and gave an order to 10 of 11 that really have none. Its competing phases and elements may have used any of our builds. Put on one zero, their energies agreed within 0.13 meV per atom in nine of ten, but about one magnetic run in fifty ended in another state."}, "notes": ["The moments are spins alone, and a site's is that within a sphere whose radius is about 0.4 of its atom's shortest bond.", "A label such as O2 counts that element's sites, in the structure's order.", "In our tests on oxides, the gap in r²SCAN with a U missed measured ones by 0.5 eV on average, and was about as often too wide as too narrow.", "With a U, an order of the d orbitals can distort a crystal far more than it really does."], "caution": "Some of these results are doubtful; see the notes after them.", "structure": {"cell": {"a": 4.783, "b": 8.753, "c": 7.186, "beta": 128.32}, "sites": [["N", "2a", 0, 0.0298, 0], ["H", "2a", 0.1129, 0.1113, 0.1294], ["H", "2a", 0.1993, 0.0323, 0.5151], ["H", "2a", 0.3421, 0.2915, 0.8522], ["H", "2a", 0.5227, 0.3069, 0.1232], ["H", "2a", 0.8352, 0.0808, 0.8338], ["H", "2a", 0.8423, 0.0421, 0.5157], ["Fe", "2a", 0.8782, 0.4777, 0.0147], ["P", "2a", 0.4434, 0.3018, 0.513], ["O", "2a", 0.1393, 0.3256, 0.5245], ["O", "2a", 0.3616, 0.3711, 0.2849], ["O", "2a", 0.5257, 0.1306, 0.5294], ["O", "2a", 0.5702, 0.2847, 0.0113], ["O", "2a", 0.7869, 0.3891, 0.7205]], "relaxed_in": "r²SCAN+U+rVV10 (U = 2.5 eV on Fe)", "starting_structure": "a calculated one from the Materials Project"}, "values": {"magnetic_order": "antiferromagnetic", "kind_of_order_is_decided_in_this_method": true, "net_moment_μB_per_formula_unit": 0.0, "site_moments_μB": {"Fe": [3.43, -3.43], "O2": [0.04, -0.04]}, "list_of_orders": [{"order": "the ground state's order (spins opposed in all of the Fe–Fe pairs at 3.61 Å, none at 3.83 Å and all at 8.76 Å)", "energy_meV_per_magnetic_atom": -11.6}, {"order": "spins opposed in all of the Fe–Fe pairs at 3.61 Å, none at 3.83 Å and none at 8.76 Å", "energy_meV_per_magnetic_atom": -11.6}, {"order": "spins opposed in all of the Fe–Fe pairs at 3.61 Å, all at 3.83 Å and none at 8.76 Å", "energy_meV_per_magnetic_atom": -11.1}, {"order": "spins opposed in all of the Fe–Fe pairs at 3.61 Å, all at 3.83 Å and all at 8.76 Å", "energy_meV_per_magnetic_atom": -11.1}, {"order": "parallel spins", "energy_meV_per_magnetic_atom": 0}]}, "ground_state": {"method": "r²SCAN+U+rVV10", "program": "dft", "energy_above_hull_meV_per_atom": 0}, "notes_on_the_results": {"notes": ["By their coarse meshes of k-points, the list's energies can be several meV off.", "The crystal's relaxation began in space group Pmn2_1 with 28 atoms in the primitive cell, and didn't keep that symmetry.", "The lowest calculated mixture of competing phases rests on the fitted energy of Fe, with which that metal's compounds are usually off by 0.1 eV for each of its atoms, and seldom by over 0.3. Alloys and other metal-rich compounds of Fe are left out in r²SCAN+U+rVV10, and one of them might lower the mixture.", "Spins are opposed in all of the Fe–Fe pairs at 3.61 Å and in none at 3.82 Å. The spins form alternating (1 1 −2) layers, 3.3 Å apart.", "This is the lowest state found from 13 collinear starts. The list's distances and energies, per Fe, are from rougher runs with fewer k-points, on the structure relaxed from parallel spins. With the two compared states relaxed and with the full k-points, this state lies 12.0 meV per Fe below parallel spins. The list leaves out further states, from −6.9 up.", "The electrons with a U may settle in several states, and this is the lowest that a search found in this cell. The orbitals with a U have less symmetry than the starting structure, and the atoms were free to follow."]}}